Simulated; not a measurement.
{"series": "α-In₂Se₃ (fourfold side down) on α-In₂Se₃ (fourfold side up), antiparallel", "what_changes": "the biaxial strain", "about": "These values are gathered from the members' own records, and the series may have further members that aren't given here. A pair of members is compared in the methods that have both. The methods disagree on it if two put it in opposite orders, each by more than any stated margin, and it's otherwise too close to tell if one is within that margin. Signs are counted likewise. A percentage is null where the mean size is within the margin. Agreement between methods doesn't show that they're right.", "quantities": [{"quantity": "the size of the change in the potential's step between the two hollow stackings, in mV", "methods_and_checks": ["Plane-wave PAW DFT in VASP, for free-standing layers with static nuclei, each in its method's own structure. Any values in HSE06 or the RPA are instead single points on the r²SCAN+rVV10 structures. Each layer's type of structure is assumed, and it may never have been made in that form. r²SCAN+rVV10's steps are 10% off measured ones in bilayers and 20% in thicker stacks, for BN and dichalcogenides. It puts MoS₂'s above those of WS₂, MoSe₂ and WSe₂, where the one study of all four puts it lowest. Barriers, binding energies and gaps weren't checked against measurements, and the one wall's width that was is 51% too large. "], "members": [{"member": "−4% strain", "note": "Its own record lists a doubt.", "r²SCAN+rVV10": 16.5, "LDA": 39.2, "HSE06-D3(BJ)": 16.1}, {"member": "−2% strain", "note": "Its own record lists a doubt.", "r²SCAN+rVV10": 11.9, "LDA": 39.3, "HSE06-D3(BJ)": 10.3}, {"member": "−1% strain", "note": "Its own record lists a doubt.", "r²SCAN+rVV10": 7.2, "LDA": 35.7, "HSE06-D3(BJ)": 4.7}, {"member": "0% strain", "note": "Its own record lists a doubt.", "r²SCAN+rVV10": 1.4, "LDA": 27.4, "HSE06-D3(BJ)": 2.6}, {"member": "+1% strain", "note": "Its own record lists a doubt.", "r²SCAN+rVV10": 7.7, "LDA": 15.4, "HSE06-D3(BJ)": 12.5}, {"member": "+2% strain", "note": "Its own record lists a doubt.", "r²SCAN+rVV10": 20.1, "LDA": 0.7, "HSE06-D3(BJ)": 25.6}, {"member": "+4% strain", "r²SCAN+rVV10": 56.7, "LDA": 49.8, "HSE06-D3(BJ)": 65.7}], "agreement": {"all methods": {"on_each_member's_sign": {"agree": 6, "disagree": 0}, "on_each_pair's_order": {"agree": 12, "disagree": 8}}, "LDA against r²SCAN+rVV10": {"on_each_member's_sign": {"agree": 6, "disagree": 0}, "on_each_pair's_order": {"agree": 13, "disagree": 6}, "mean_difference": 12.3, "mean_absolute_difference_as_percent_of_the_mean_size": 114.1, "mean_absolute_difference_in_changes_between_members_as_percent_of_their_mean_size": 115.0}, "HSE06-D3(BJ) against r²SCAN+rVV10": {"on_each_member's_sign": {"agree": 7, "disagree": 0}, "on_each_pair's_order": {"agree": 19}, "mean_difference": 2.29, "mean_absolute_difference_as_percent_of_the_mean_size": 20.6, "mean_absolute_difference_in_changes_between_members_as_percent_of_their_mean_size": 26.9}}}, {"quantity": "the barrier to sliding out of the lower hollow, in meV per cell"}, {"quantity": "the binding energy, in meV/Å²"}, {"quantity": "the spacing in the lower hollow, in Å", "methods_and_checks": ["Plane-wave PAW DFT in VASP, for free-standing layers with static nuclei, each in its method's own structure. Any values in HSE06 or the RPA are instead single points on the r²SCAN+rVV10 structures. Each layer's type of structure is assumed, and it may never have been made in that form. r²SCAN+rVV10's steps are 10% off measured ones in bilayers and 20% in thicker stacks, for BN and dichalcogenides. It puts MoS₂'s above those of WS₂, MoSe₂ and WSe₂, where the one study of all four puts it lowest. Barriers, binding energies and gaps weren't checked against measurements, and the one wall's width that was is 51% too large. "], "members": [{"member": "−4% strain", "note": "Its own record lists a doubt.", "r²SCAN+rVV10": 3.191, "LDA": 2.967}, {"member": "−2% strain", "note": "Its own record lists a doubt.", "r²SCAN+rVV10": 3.171, "LDA": 2.932}, {"member": "−1% strain", "note": "Its own record lists a doubt.", "r²SCAN+rVV10": 3.156, "LDA": 2.911}, {"member": "0% strain", "note": "Its own record lists a doubt.", "r²SCAN+rVV10": 3.13, "LDA": 2.892}, {"member": "+1% strain", "note": "Its own record lists a doubt.", "r²SCAN+rVV10": 3.107, "LDA": 2.866}, {"member": "+2% strain", "note": "Its own record lists a doubt.", "r²SCAN+rVV10": 3.085, "LDA": 2.838}, {"member": "+4% strain", "r²SCAN+rVV10": 3.035, "LDA": 2.767}], "agreement": {"margin": 0.005, "all methods": {"on_each_member's_sign": {"agree": 7, "disagree": 0}, "on_each_pair's_order": {"agree": 20, "disagree": 0}}, "LDA against r²SCAN+rVV10": {"on_each_member's_sign": {"agree": 7, "disagree": 0}, "on_each_pair's_order": {"agree": 21, "disagree": 0}, "mean_difference": -0.243, "mean_absolute_difference_as_percent_of_the_mean_size": 7.8, "mean_absolute_difference_in_changes_between_members_as_percent_of_their_mean_size": 22.6}}}, {"quantity": "the gap in the hollow that is lower in r²SCAN+rVV10, in eV", "methods_and_checks": ["Plane-wave PAW DFT in VASP, for free-standing layers with static nuclei, each in its method's own structure. Any values in HSE06 or the RPA are instead single points on the r²SCAN+rVV10 structures. Each layer's type of structure is assumed, and it may never have been made in that form. r²SCAN+rVV10's steps are 10% off measured ones in bilayers and 20% in thicker stacks, for BN and dichalcogenides. It puts MoS₂'s above those of WS₂, MoSe₂ and WSe₂, where the one study of all four puts it lowest. Barriers, binding energies and gaps weren't checked against measurements, and the one wall's width that was is 51% too large. "], "members": [{"member": "−4% strain", "note": "Its own record lists a doubt.", "r²SCAN+rVV10": 0.91, "LDA": 0.418, "HSE06": 1.28}, {"member": "−2% strain", "note": "Its own record lists a doubt.", "r²SCAN+rVV10": 0.957, "LDA": 0.477, "HSE06": 1.319}, {"member": "−1% strain", "note": "Its own record lists a doubt.", "r²SCAN+rVV10": 0.951, "LDA": 0.482, "HSE06": 1.309}, {"member": "0% strain", "note": "Its own record lists a doubt.", "r²SCAN+rVV10": 0.929, "LDA": 0.473, "HSE06": 1.283}, {"member": "+1% strain", "note": "Its own record lists a doubt.", "r²SCAN+rVV10": 0.896, "LDA": 0.458, "HSE06": 1.244}, {"member": "+2% strain", "note": "Its own record lists a doubt.", "r²SCAN+rVV10": 0.853, "LDA": 0.434, "HSE06": 1.195}, {"member": "+4% strain", "r²SCAN+rVV10": 0.752, "LDA": 0.371, "HSE06": 1.077}]}, {"quantity": "a lone shear wall's width in the continuum model, in nm", "methods_and_checks": ["Plane-wave PAW DFT in VASP, for free-standing layers with static nuclei, each in its method's own structure. Any values in HSE06 or the RPA are instead single points on the r²SCAN+rVV10 structures. Each layer's type of structure is assumed, and it may never have been made in that form. r²SCAN+rVV10's steps are 10% off measured ones in bilayers and 20% in thicker stacks, for BN and dichalcogenides. It puts MoS₂'s above those of WS₂, MoSe₂ and WSe₂, where the one study of all four puts it lowest. Barriers, binding energies and gaps weren't checked against measurements, and the one wall's width that was is 51% too large. "], "members": [{"member": "−4% strain", "note": "Its own record lists a doubt.", "r²SCAN+rVV10": 4.19, "LDA": 3.78}, {"member": "−2% strain", "note": "Its own record lists a doubt.", "r²SCAN+rVV10": 3.91, "LDA": 3.66}, {"member": "−1% strain", "note": "Its own record lists a doubt.", "r²SCAN+rVV10": 3.78, "LDA": 3.46}, {"member": "0% strain", "note": "Its own record lists a doubt.", "r²SCAN+rVV10": 3.68, "LDA": 3.3}, {"member": "+1% strain", "note": "Its own record lists a doubt.", "r²SCAN+rVV10": 3.58, "LDA": 3.2}, {"member": "+2% strain", "note": "Its own record lists a doubt.", "r²SCAN+rVV10": 3.41, "LDA": 3.1}, {"member": "+4% strain", "r²SCAN+rVV10": 2.93, "LDA": 2.71}]}]}